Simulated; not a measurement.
{"formula": "Ba2GaGeN", "space_group": "P2_1/m", "property": "infrared spectrum", "method": {"name": "r²SCAN+rVV10, from the harmonic vibrations at Γ and the Born charges, with the response to a field in r²SCAN", "program": "dft", "known_error": "In our tests of r²SCAN on 200 measured infrared and Raman lines of 41 crystals, half of the frequencies were within 1.6% and nine in ten within 7%, soft ones worst, but no intensity was compared with a measurement."}, "notes": ["By symmetry, the optical modes are 10Ag + 5Bg, seen in Raman spectra alone; and 4Au + 8Bu, seen in infrared spectra alone.", "The lines are at their harmonic, transverse frequencies. Stability away from Γ wasn't calculated. Intensities are areas, averaged over directions and for a mole of the formula as it's written. A relative one has the largest as 100, and is null where symmetry forbids the line. Brackets give the direction of the field that is absorbed. Only the main shares of the kinetic energy are given. A line with no motion named may still stretch bonds."], "caution": "Some of these results are doubtful; see the notes after them.", "values": {"infrared_active_lines": 12, "strongest_line_cm-1": null}, "structure": {"cell": {"a": 7.246, "b": 4.184, "c": 9.265, "beta": 108.86}, "sites": [["Ba", "2e", 0.1887, 0.25, 0.3819], ["Ba", "2e", 0.2033, 0.25, 0.9609], ["Ga", "2e", 0.5398, 0.25, 0.754], ["Ge", "2e", 0.6575, 0.25, 0.297], ["N", "2e", 0.8146, 0.25, 0.8281]], "relaxed_in": "r²SCAN+rVV10", "starting_structure": "a measured one from the Crystallography Open Database"}, "ground_state": {"method": "r²SCAN+rVV10", "program": "dft", "energy_above_hull_meV_per_atom": 0, "magnetic_order": "none"}, "notes_on_the_results": {"notes": ["In r²SCAN+rVV10 the gap is only 0.10 eV, which is too small for us to rely on the response to a field. So the spectrum's numbers are only as calculated, and none but the number of lines counts as a value.", "The second strongest line, at 228 cm⁻¹, is 95% as strong as the strongest, so a small error could make them change places.", "The Born charges, as means over directions and each element's atoms, are 2.76 for Ba, 1.98 for Ga, −3.51 for Ge and −3.98 for N.", "The highest longitudinal wave lies at 631 cm⁻¹.", "The remaining notes are on the crystal's structure and ground state.", "In r²SCAN+rVV10, a gap as narrow as this crystal's is often half the real one, or less."]}, "run_times": {"this_property": ["r²SCAN+rVV10 finite-difference Γ-point phonons with their ground state (10 atoms, 144 k-points): 2.0 min on 16 vCPUs (AMD EPYC).", "r²SCAN DFPT permittivity and Born charges with their ground state (10 atoms, 144 k-points, 864-point k-mesh for the density and further k-points of its own for the field's response): 2.4 min on 16 vCPUs (AMD EPYC).", "Together these used 71 vCPU-minutes."]}}